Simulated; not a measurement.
{"formula": "SrPt2S4", "space_group": "P2_1/m", "property": "dielectric response", "method": {"name": "r²SCAN perturbation theory, at 0 K", "program": "dft"}, "notes": ["In our tests on crystals that have gaps under 1.5 eV and no Pb or Bi, the electronic permittivity was up to 40% off.", "The indices and the reflectance, at normal incidence, hold well below the gap and above the vibrations, and the polarisability is by Clausius and Mossotti's relation. A single permittivity is a mean over directions, and the single index and the reflectance follow from the mean electronic permittivity. The principal indices are listed lowest first, and the birefringence is their spread.", "Tensors have x along a and y in the plane of a and b, and a Born tensor is that of the atom at its site's listed position, with a row for each direction of the field. An element's sites are numbered in the structure's order.", "The listed frequencies are harmonic, at Γ and transverse, with each degenerate set given once. Stability away from Γ wasn't calculated.", "The values leave out spin–orbit coupling.", "The remaining notes are on the crystal's structure and ground state.", "The gap in r²SCAN is typically 20 to 30% too narrow, by our tests."], "values": {"static_permittivity": 25.4, "electronic_permittivity": 8.57, "ionic_permittivity": 16.8, "refractive_index": 2.93, "principal_refractive_indices": [2.655, 2.996, 3.111], "birefringence": 0.457, "reflectance_below_the_gap": 0.241, "electronic_polarisability_Å3_per_formula_unit": 25.8, "static_permittivity_tensor": [[25.4, 0, 6.4], [0, 36.0, 0], [6.4, 0, 14.8]], "electronic_permittivity_tensor": [[9.61, 0, 0.42], [0, 8.98, 0], [0.42, 0, 7.12]], "born_charges_e": [{"site": "Sr", "mean": 2.9, "tensor": [[2.72, 0, -0.16], [0, 2.5, 0], [-0.16, 0, 3.48]]}, {"site": "Pt1", "mean": -0.66, "tensor": [[-0.03, -0.07, -0.35], [-0.1, -0.99, -0.43], [0.06, -0.63, -0.97]]}, {"site": "Pt2", "mean": 0.18, "tensor": [[-0.29, 0, -0.52], [0, 1.67, 0], [-0.68, 0, -0.85]]}, {"site": "S1", "mean": 0.45, "tensor": [[0.97, 0, 0.76], [0, -0.09, 0], [1.23, 0, 0.45]]}, {"site": "S2", "mean": -1.58, "tensor": [[-1.89, 0, -0.05], [0, -1.54, 0], [-0.39, 0, -1.32]]}, {"site": "S3", "mean": -0.64, "tensor": [[-0.74, 0.35, 0.16], [0.29, -0.78, -0.41], [-0.04, -0.21, -0.4]]}], "infrared_active_frequencies_cm-1": [36, 44, 75, 81, 93, 103, 109, 110, 130, 138, 148, 218, 269, 302, 333, 336, 348, 367, 371, 393, 469], "permittivity_that_each_adds": [8.59, 5.8, 0.0, 0.23, 0.1, 0.01, 0.46, 0.81, 0.32, 0.22, 0.02, 0.04, 0.02, 0.02, 0.0, 0.04, 0.03, 0.03, 0.01, 0.01, 0.07], "other_optical_frequencies_cm-1": [56, 59, 80, 101, 115, 132, 133, 182, 188, 276, 287, 314, 330, 331, 352, 388, 404, 467], "highest_polar_longitudinal_frequency_cm-1": 475}, "structure": {"cell": {"a": 6.748, "b": 6.879, "c": 6.829, "beta": 107.94}, "sites": [["Sr", "2e", 0.294, 0.25, 0.5018], ["Pt", "2a", 0, 0, 0], ["Pt", "2e", 0.5105, 0.25, 0.0013], ["S", "2e", 0.0232, 0.25, 0.7789], ["S", "2e", 0.7966, 0.25, 0.4902], ["S", "4f", 0.3602, 0.0075, 0.1449]], "relaxed_in": "r²SCAN", "starting_structure": "a guess, made by putting other elements into a known structure and scaling its cell"}, "ground_state": {"method": "r²SCAN", "program": "dft", "energy_above_hull_meV_per_atom": 80, "magnetic_order": "none"}, "notes_on_the_results": {"notes": ["Of the 16.8 that the ions add to the mean permittivity, 8.59 comes from the vibration at 36 cm⁻¹ (kinetic energy 75% Sr, 13% S and 11% Pt) and 5.80 from that at 44 cm⁻¹ (73% Sr and 19% Pt). The polar vibrations' mean frequency, weighted by what each adds and taken over inverse squares, is 41 cm⁻¹.", "The lowest optical vibration's kinetic energy is 75% Sr, 13% S and 11% Pt, and the highest one's 99% S.", "The structure's symmetry forbids piezoelectricity."], "on_the_method": {"known_error": "In our tests against measurements, in r²SCAN, electronic permittivities over 5, in transition metals' compounds, were typically 16% too high (12 crystals), and static ones from 20 to 40 were 16% off (20, mostly measured at room temperature)."}}, "run_times": {"this_property": ["r²SCAN DFPT Γ-point phonons, permittivity and Born charges with their ground state (14 atoms, 48 k-points, further k-points of its own for the field's response): 1.8 min on 16 vCPUs (Intel Xeon).", "r²SCAN DFPT Γ-point phonons with their ground state (14 atoms, 192 k-points): 55 s on 16 vCPUs (AMD EPYC).", "Together these used 43 vCPU-minutes."]}}